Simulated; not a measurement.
{"formula": "TaMn2B4", "space_group": "Immm", "property": "Raman spectrum", "method": {"name": "harmonic modes at Γ, from force constants by displacements in r²SCAN", "program": "The DFT code, with our own scripts for the modes and their symmetries", "known_error": "In our tests on 8 metals, half of 23 measured Raman lines were met within 2.1%, but three were 13 to 15% off."}, "notes": ["Only a few kinds of bond are examined in naming a mode's motion, so it may also stretch others.", "The lines' areas aren't calculated.", "Scattering by magnons is left out.", "The k-points can move a metal's low modes far: in our tests a denser mesh raised one by half in one metal, and made a large imaginary one real in another.", "The values leave out spin–orbit coupling.", "The remaining notes are on the crystal's structure and ground state.", "r²SCAN can give a metal moments that are too large, or that the real one lacks, and can choose the wrong order."], "caution": "Some of these results are doubtful; see the notes after them.", "structure": {"cell": {"a": 3.022, "b": 3.158, "c": 12.926}, "sites": [["Ta", "2a", 0, 0, 0], ["Mn", "4j", 0.5, 0, 0.1877], ["B", "4i", 0, 0, 0.4289], ["B", "4j", 0.5, 0, 0.3549]], "relaxed_in": "r²SCAN", "starting_structure": "a calculated one from the Materials Project"}, "values": {"lines_allowed_by_symmetry": 9, "strongest_line_cm-1": null, "strongest_line_percent_of_area": null, "strongest_line_efficiency_1e-9_per_cm_per_sr": null, "total_efficiency_1e-9_per_cm_per_sr": null, "lines": [{"frequency_cm-1": 202, "symmetry": "B2g", "kinetic_energy_and_motion": "Mn 98%"}, {"frequency_cm-1": 233, "symmetry": "B3g", "kinetic_energy_and_motion": "Mn 93%"}, {"frequency_cm-1": 330, "symmetry": "Ag", "kinetic_energy_and_motion": "Mn 99%"}, {"frequency_cm-1": 478, "symmetry": "B2g", "kinetic_energy_and_motion": "B 98%"}, {"frequency_cm-1": 505, "symmetry": "B3g", "kinetic_energy_and_motion": "B 95%"}, {"frequency_cm-1": 591, "symmetry": "Ag", "kinetic_energy_and_motion": "B 100%"}, {"frequency_cm-1": 617, "symmetry": "B3g", "kinetic_energy_and_motion": "B 98%"}, {"frequency_cm-1": 731, "symmetry": "Ag", "kinetic_energy_and_motion": "B 99%; stretches B–B"}, {"frequency_cm-1": 807, "symmetry": "B2g", "kinetic_energy_and_motion": "B 100%; stretches B–B"}], "optical_modes_by_where_symmetry_allows_them": {"Raman": "3Ag + 3B2g + 3B3g", "infrared": "3B1u + 3B2u + 3B3u"}}, "ground_state": {"method": "r²SCAN", "program": "dft", "energy_above_hull_meV_per_atom": 0, "magnetic_order": "ferromagnetic"}, "notes_on_the_results": {"notes": ["In r²SCAN the crystal has no gap, so any laser would be in resonance.", "A separate calculation of its harmonic spectrum, by frozen waves, found no imaginary mode at its own wavevectors."]}, "run_times": {"this_property": ["r²SCAN finite-difference Γ-point phonons with their ground state (7 atoms, 1,600 k-points, spin-polarised): 5.5 min on 16 vCPUs (AMD EPYC)."]}}